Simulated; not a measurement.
{"formula": "Ce2PH4", "space_group": "R-3m", "property": "plasma frequency and Fermi velocity", "method": {"name": "r²SCAN", "program": "The DFT code and BoltzTraP2 26.3.1", "known_error": "In our tests on 28 metals, its plasma frequencies missed the measured ones by 13% in the median and were mostly too high, most of all in the magnets Fe and FeSn, at 1.7 and 2.6 times the measured."}, "notes": ["BoltzTraP2 interpolated the bands from 452 irreducible k-points. The sums over the Fermi surface are at 300 K, without spin–orbit coupling, averaged over magnetic domains. The plasma frequency is Drude's, unscreened. All electrons are taken to have one mean free path λ, which isn't calculated. Correlations that make electrons heavier are left out.", "These are the figures of the magnetic order that is given, and can change much with that order.", "Where Ce's 4f states lie at the Fermi level, their correlation can make the real velocity and plasma frequency far lower.", "The remaining notes are on the crystal's structure and ground state.", "r²SCAN leaves the 4f electron of trivalent Ce at the Fermi level, which can make an insulator a metal. A partly filled 4f shell has several states in r²SCAN, and a calculation can end in one that is up to 0.1 eV per atom above the lowest.", "r²SCAN can give a metal moments that are too large, or that the real one lacks, and can choose the wrong order."], "caution": "Some of these results are doubtful; see the notes after them.", "values": {"plasma_frequency_eV": 0.37, "rms_fermi_velocity_1e5_m_per_s": 0.38, "resistivity_times_mean_free_path_1e-16_ohm_m2": 150, "lowest_plasma_frequency_eV": 0.16, "highest_plasma_frequency_eV": 0.44, "resistivity_times_mean_free_path_along_best_axis_1e-16_ohm_m2": 107, "resistivity_times_mean_free_path_along_worst_axis_1e-16_ohm_m2": 706}, "structure": {"cell": {"a": 3.908, "c": 21.22}, "sites": [["Ce", "6c", 0, 0, 0.2475], ["P", "3a", 0, 0, 0], ["H", "6c", 0, 0, 0.1351], ["H", "6c", 0, 0, 0.4323]], "relaxed_in": "r²SCAN", "starting_structure": "a calculated one from the Alexandria database"}, "ground_state": {"method": "r²SCAN", "program": "dft", "energy_above_hull_meV_per_atom": 32, "magnetic_order": "antiferromagnetic", "kind_of_order_is_decided_in_this_method": false}, "notes_on_the_results": {"notes": ["The plasma frequency is 0.44 eV in the ab plane and 0.16 along c, with a root mean square of 0.37. On their own k-mesh, these sums have 0.49 states per eV and atom at the Fermi level.", "The resistivity times λ is 107 × 10⁻¹⁶ Ω m² in the ab plane and 706 along c, with a harmonic mean of 150.", "A plasma frequency under 0.2 eV may be mostly the k-mesh's noise.", "The remaining notes are on the crystal's structure and ground state.", "The magnetic order is undecided, since the lowest states are too close to rank with confidence."]}, "run_times": {"this_property": ["r²SCAN single point with band energies, 5 runs (28 atoms, 400 k-points, spin-polarised): from 72 s (bands at 66 k-points) to 8.2 min (bands at 320 k-points) on 16 vCPUs (Intel Xeon), summing to 17 min.", "BoltzTraP2, band interpolation and Boltzmann transport, 3 runs (28 atoms, 18 bands): from 3 s (66 irreducible k-points) to 4 s (452 irreducible k-points) on 4 vCPUs (AMD EPYC), summing to 11 s.", "Together these used 4.4 vCPU-hours."]}}